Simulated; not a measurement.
{"formula": "Nd2AlO3N", "space_group": "I4mm", "property": "Bader charges", "method": {"name": "r²SCAN, with Bader's analysis of the density", "program": "our DFT code", "known_error": "In our tests on ten compounds of lanthanides with 4f in the core, our DFT code's charge on the lanthanide was 0.03 to 0.08 e higher than VASP's, and no other element's differed by more."}, "notes": ["Sites are numbered by element in the order of the structure's list, and are given only where an element's atoms differ by 0.05 e or more.", "A Bader charge is not an oxidation state: in a salt it's usually smaller, and in an alloy it also counts how the atoms share the space.", "Our own script averages the atoms' charges, and gives any maximum of the density on a bond between two like atoms of a non-metal or metalloid to those atoms.", "The remaining notes are on the crystal's structure and ground state.", "Nd is calculated as trivalent, with its 4f electrons held in the core, so their moment and levels are left out. Its PAW file is pslibrary's, regenerated with an added f projector that was set by agreement with VASP.", "The gap in r²SCAN is typically 20 to 30% too narrow, by our tests."], "structure": {"cell": {"a": 3.711, "c": 12.541}, "sites": [["Nd", "2a", 0, 0, 0], ["Nd", "2a", 0, 0, 0.2881], ["Al", "2a", 0, 0, 0.6504], ["O", "2a", 0, 0, 0.4788], ["O", "4b", 0, 0.5, 0.1382], ["N", "2a", 0, 0, 0.811]], "relaxed_in": "r²SCAN", "starting_structure": "a measured one from the Crystallography Open Database"}, "values": {"mean_charges_e": {"Nd": 2.07, "Al": 2.57, "O": -1.58, "N": -1.99}, "charges_of_unlike_sites_e": {"Nd1": 2.11, "Nd2": 2.04, "O1": -1.5, "O2": -1.61}, "mean_basin_volumes_Å3": {"Nd": 15.9, "Al": 3.1, "O": 11.9, "N": 15.7}}, "ground_state": {"method": "r²SCAN", "program": "our DFT code", "energy_above_hull_meV_per_atom": 22, "magnetic_order_without_4f_moments": "none"}, "run_times": {"this_property": ["Our DFT code, r²SCAN single point with Bader charges (7 atoms, 400 k-points): 13 s on 4 vCPUs (AMD EPYC)."]}}